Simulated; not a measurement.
{"formula": "La2Pd2AsP", "space_group": "P-6m2", "property": "optical response and colour of a metal", "method": {"name": "r²SCAN", "program": "dft", "known_error": "In our tests on 21 metals, its reflectance near 633 nm missed the measured one by 4 percentage points in the median, but by 19 to 28 in copper, TiN and AuAl₂, and in an earlier test by 38 in VN."}, "notes": ["The spectrum is that of independent particles, without local fields or spin–orbit coupling. The free electrons' damping isn't calculated, but taken as 0.1 eV. The transitions between bands are smeared by 0.1 eV, and their lifetimes, which would smooth peaks and dips, are left out.", "A reflectance is a flat surface's at normal incidence, and the colour is that of its mirror reflection in daylight. They and ε are means over polarisations. The film is free-standing and has that mean ε, and the sunlight is AM1.5G. The sphere is far smaller than the wavelength, and a value for a range is a mean over photon energy. The dip is the lowest clear local minimum from 390 to 750 nm, and its place is only rough.", "r²SCAN misplaces the f levels of La, so the transitions from or to them are unreliable."], "caution": "Some of these results are doubtful; see the notes after them.", "structure": {"cell": {"a": 4.346, "c": 7.994}, "sites": [["La", "2g", 0, 0, 0.2465], ["Pd", "1c", "1/3", "2/3", 0], ["Pd", "1f", "2/3", "1/3", 0.5], ["As", "1d", "1/3", "2/3", 0.5], ["P", "1e", "2/3", "1/3", 0]], "relaxed_in": "r²SCAN", "starting_structure": "a calculated one from the Open Quantum Materials Database"}, "values": {"unscreened_plasma_energy_of_free_electrons_eV": null, "polarisation_of_plasmon_and_onset": "none, as they are those of the mean ε", "lowest_plasmon_eV": null, "interband_onset_eV": null, "reflectance_percent": {"450 nm": 38, "550 nm": 47, "633 nm": 50, "650 nm": 51}, "permittivity_at_633_nm": {"ε1": 8.2, "ε2": 21}, "dip_in_reflectance": {"wavelength_nm": 430, "reflectance_percent": 38}, "interband_ε2": {"0.5 eV": 1.4, "0.75 eV": 1.5, "1 eV": 1.9, "1.25 eV": 4.4, "1.5 eV": 18, "2 eV": 20, "3 eV": 11, "5 eV": 8.3}, "colour_CIELAB": {"L*": 74, "a*": 1, "b*": 9, "C*": 9}, "sunlight_absorbed_by_an_opaque_piece_percent": 55, "daylight_through_a_10_nm_film_percent": 27, "width_of_hyperbolic_range_eV": 0.0, "absorption_of_a_small_sphere_in_water_um2_per_um3": {"400 to 700 nm": 13, "700 to 1350 nm": 1.7}, "mean_interband_ε2_from_800_to_2500_nm": 4.7}, "ground_state": {"method": "r²SCAN", "program": "dft", "energy_above_hull_meV_per_atom": 7, "magnetic_order": "none"}, "notes_on_the_results": {"notes": ["In this method it is a semimetal, whose few free carriers depend on how the Fermi level is smeared. Their plasma energy comes out about 1.4 eV (1.7 across c and 0.7 along c), which is too rough to count as a value, and the plasmon gets none either.", "Up to 8 eV, the mean ε₂ of the transitions between bands has local peaks of 26 at 1.7 eV and 16 at 3.6 eV. It is already over 1 at 0.3 eV, the lowest energy that is looked at, so no onset is given.", "At 633 nm, depending on the polarisation, it reflects 51% across c and 47% along c, a contrast of 4 points.", "The absorption of a small sphere of it in water has no strong, clear peak between 0.5 and 5 eV, but rises to 53 μm² per μm³ by 5 eV. The sphere's plasmon needs ε₁ near −3.5 and a small ε₂.", "From 4.86 eV to 5.89 eV, ε₁ is negative for one polarisation and positive for another, and that is the widest of several such stretches. But to count as hyperbolic it has to be larger in size than ε₂ in both, and no such range is 0.05 eV wide. Within that stretch it comes nearest at 5.23 eV, where ε is 1.2 + 7.6i across c and −1.1 + 6.6i along c."]}, "run_times": {"this_property": ["r²SCAN single point with independent-particle optics (6 atoms, 600 k-points, 72 empty bands, k·p interpolation between the k-points): 27 min on 4 vCPUs (AMD EPYC)."]}}